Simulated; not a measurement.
{"step": "Ru(acac)2(CO)2* + H* → Ru(acac)(CO)2* + Hacac*", "abbreviations": {"Hacac": "acetylacetone (enol), C5H8O2", "acac": "acetylacetonate, C5H7O2"}, "face": "RuAl(100)", "about": "Part of a network of reactions for the thermal atomic layer deposition of RuAl on itself. The slab was cut from the crystal at rev-vdW-DF2's lattice (a = 2.993 Å), and is 8.8 Å thick, with its lowest 57% of atoms held and Al outermost. In rev-vdW-DF2 it had the lowest surface energy of 8 endings of 5 low-index faces that aren't polar, each in its smallest cell, at chemical potentials midway between those of the film's equilibria with its two neighbouring solids. In rev-vdW-DF2's tests of this slab with Cl, CO and an adatom, a finer k-mesh than the energies' moved an energy of adsorption by up to 0.02 eV (0.9%), a wider cell (where the site was the same) by 0.02 eV (0.9%), and more held layers by 0.02 eV (1.2%), where the percentages are of those energies' mean size.", "method": "Plane-wave PAW DFT in our DFT code. rev-vdW-DF2 made the structures and vibrations, from starts that learned potentials proposed, and r²SCAN+rVV10, optB88-vdW and RPBE are single points on those structures. optB88-vdW is close kin to rev-vdW-DF2, so their agreement shows little, and RPBE has no dispersion, so it binds large fragments too weakly. A star marks what is adsorbed. Each fragment is alone in its cell on a clean face, where a film that grows is crowded and rough. Energies are electronic, with no zero-point energy unless they say so. The slab is Al72Ru54, with its lowest 72 atoms held, in a cell of 1.61 nm² by 30 Å, with a dipole correction. Its k-mesh is 2×2 shifted for structures and 3×3 for energies, which are extrapolated from a Gaussian smearing of 0.2 eV. Each energy had a search for lower electronic states. rev-vdW-DF2's also tested for a magnet, and the other methods have spin only where it found one. Wavenumbers are with the slab held still, so by the reduced mass the stretch of a bond to one of its atoms is too low, by up to about half where that atom is much the lighter. Reactants and products are each at their lowest found, and apart, from runs that aren't among those timed here. For a metal complex that any cycle doses, a whole silane, H2, O2, O3 and N2O, that is only among the forms in which it lands from the gas. Atoms count as bonded within 1.22 times the sum of their covalent radii plus 0.1 Å, and hollows of different stacking aren't told apart.", "search": "The learned potential PET-MAD began 64 scans, and refined the lowest. Another learned potential climbed from 32 copies of the lowest tops. A second search began from a low pose of Ru(acac)2(CO)2* that DFT had relaxed. DFT tried 6 of the lowest paths, and a lower one may exist. Moves between sites and conformers are taken to be faster than the step. One calculator jumped between all these structures, which is the likely cause of any warning on its trajectory's energy.", "known_errors": ["Against 15 barriers of small molecules on Ru, Rh, Ir and NiAl, derived from measurements (three are those of functionals that match molecular beams, one of them RPBE), the mean absolute error was 0.41 eV (46% of the mean size) in rev-vdW-DF2, 0.50 (55%) in r²SCAN+rVV10, 0.35 (39%) in optB88-vdW and 0.16 (18%) in RPBE. On average rev-vdW-DF2 put the 7 from the gas 0.56 eV (77%) too low, the 5 splittings on the surface 0.29 eV (31%) too low and the 3 recombinations 0.28 eV (22%) too high. In rev-vdW-DF2, 29 differences between them of over 0.2 eV (0.87 on average) were 58% off, and 86% had the right sign. So rev-vdW-DF2 missed our pass mark (0.2 eV and 25%, with differences under 50% off and 85% right in sign). RPBE met it. Trends between faces are barely tested. No measured case had a halogen, a precursor or a large ligand, or was on Mo or a silicide.", "In all 26 whole reactions that were checked against tabulated enthalpies (of metal halides, carbonyls and RuO₄), all four methods put the way from the gaseous precursor to the film too far uphill, by a mean 1.6 to 1.9 eV a molecule (47% to 57% of the mean size). Their spread doesn't show this error, and how it's shared among the steps is unknown.", "A random 162 steps were searched again on PET-MAD alone, about three times as hard and from another seed. In rev-vdW-DF2 its top was over 0.1 eV lower (about 14% of a typical barrier) in 24, and that much higher in 11. Only 10 of the lower ones were converged saddles that lead to the products, and those were at most 0.5 eV lower.", "As a test of the program alone, VASP made r²SCAN+rVV10 single points on the same structures for 1099 steps of smaller fragments without spin. Its barriers differed from our DFT code's by a mean 0.004 eV (0.6% of their mean size), and by at most 0.03."], "outcome": "The top is a saddle that was converged on DFT's forces, with a negative curvature along its mode. DFT relaxations from its two sides gave the structures before and after it. Those could stop at 0.05 eV/Å, so either may be a shelf and no true minimum.", "top_above_the_reactants_eV": {"rev-vdW-DF2": 1.32, "r²SCAN+rVV10": 1.19, "optB88-vdW": 1.48, "RPBE": 1.44, "range": "0.29 eV, 21% of their mean size (0.29 eV without RPBE)"}, "reaction_energy_eV": {"rev-vdW-DF2": -1.57, "r²SCAN+rVV10": -1.62, "optB88-vdW": -1.32, "RPBE": -1.52, "range": "0.30 eV, 20% of their mean size (0.30 eV without RPBE)", "signs": "agree"}, "rates": {"about": "By transition-state theory, at kT/h over the highest in free energy of the top and the two sides, with no tunnelling, diffusion or count of equivalent paths. Where two fragments meet, a constant is per site, and is to be multiplied by both coverages. The adsorbate's atoms vibrate harmonically on a rigid slab, with imaginary modes and those under 50 cm⁻¹ raised to that, which understates the entropy of what is loosely bound.", "°C": [200, 300, 400], "forward": {"rev-vdW-DF2_zero_point_change_to_the_top_eV": -0.03, "rev-vdW-DF2_prefactor_over_the_top_at_300_°C_per_s": "8.1e+12", "log10_rate_constant_per_s": {"rev-vdW-DF2": [-0.8, 1.6, 3.3], "r²SCAN+rVV10": [0.6, 2.8, 4.3], "optB88-vdW": [-2.5, 0.2, 2.1], "RPBE": [-2.1, 0.6, 2.4], "range": [3.1, 2.6, 2.2], "range_without_RPBE": [3.1, 2.6, 2.2]}}, "backward": {"rev-vdW-DF2_zero_point_change_to_the_top_eV": -0.15, "rev-vdW-DF2_prefactor_over_the_top_at_300_°C_per_s": "5.7e+13", "log10_rate_constant_per_s": {"rev-vdW-DF2": [-15.4, -10.3, -6.6], "r²SCAN+rVV10": [-14.6, -9.6, -6.1], "optB88-vdW": [-14.5, -9.5, -6.0], "RPBE": [-16.1, -10.9, -7.2], "range": [1.6, 1.4, 1.2], "range_without_RPBE": [0.9, 0.8, 0.6]}}}, "in_rev-vdW-DF2": {"apart": {"Ru(acac)2(CO)2*": "O to 1 Al (×4); C to 1 Al", "H*": "H to 1 Al", "Ru(acac)(CO)2*": "Ru to 4 Al and 1 Ru; O to 1 Al (×2)", "Hacac*": "O to 1 Al (×2); C to 1 Al"}, "along_the_path": {"before": {"eV_against_the_top_on_the_structures_mesh": -1.27, "parting_Ru1–O29_Å": 2.28, "forming_O29–H34_Å": 2.48, "bonded": "O to 1 Al (×4); C to 1 Al; H to 1 Ru"}, "top": {"eV_against_the_top_on_the_structures_mesh": 0.0, "parting_Ru1–O29_Å": 2.42, "forming_O29–H34_Å": 1.26, "bonded": "O to 1 Al (×4); C to 1 Al; H to 1 Al"}, "after": {"eV_against_the_top_on_the_structures_mesh": -0.64, "parting_Ru1–O29_Å": 3.22, "forming_O29–H34_Å": 1.02, "bonded": "O to 1 Al (×4); C to 1 Al"}}, "at_the_top": {"bonds_to_the_slab_Å": {"O7–Al(s)": [1.82], "O15–Al(s)": [1.8], "O21–Al(s)": [1.81], "C24–Al(s)": [2.08], "O29–Al(s)": [1.95], "H34–Al(s)": [1.96]}, "own_bonds_Å": {"Ru1–C6": 2.03, "C2–C6": 1.5, "Ru1–O7": 2.17, "C6–O7": 1.38, "Ru1–C8": 2.41, "C6–C8": 1.46, "C8–C10": 1.4, "C10–C11": 1.5, "C10–O15": 1.29, "C16–C20": 1.51, "C20–O21": 1.34, "C20–C22": 1.38, "C22–C24": 1.48, "C24–C25": 1.52, "C24–O29": 1.51, "Ru1–C30": 1.85, "C30–O31": 1.17, "Ru1–C32": 1.84, "C32–O33": 1.16, "O29–H34": 1.26}, "bader_charge_e": -3.2, "bader_charges_e": {"Ru1": 0.82, "C2": 0.04, "C6": 0.46, "O7": -1.31, "C8": -0.13, "C10": 0.75, "C11": 0.02, "O15": -1.38, "C16": 0.02, "C20": 0.55, "O21": -1.36, "C22": -0.14, "C24": -0.15, "C25": 0.03, "O29": -1.15, "C30": 0.85, "O31": -1.15, "C32": 0.88, "O33": -1.12}, "work_function_eV": {"clean": 3.39, "with_it": 3.77}, "largest_move_of_a_slab_atom_Å": 0.19, "wavenumbers_cm-1": "1289i 31 42 53 57 59 80 83 87 95 102 109 114 130 137 157 168 174 195 199 214 229 232 237 260 264 296 331 339 347 358 393 409 418 430 453 469 490 502 518 523 532 557 579 593 613 661 673 679 807 810 876 882 927 935 988 990 993 1002 1008 1011 1021 1028 1061 1158 1165 1177 1226 1239 1256 1329 1337 1342 1349 1355 1403 1408 1412 1419 1422 1426 1430 1435 1441 1494 1558 1891 1966 2904 2905 2908 2937 2958 2960 2984 2988 2999 3017 3028 3039 3042 3074", "structure_Å": "Ru1 0.00 0.00 3.20; C2 -2.37 -1.98 3.96; H3 -2.75 -2.99 3.69; H4 -2.30 -1.94 5.06; H5 -3.10 -1.24 3.62; C6 -1.04 -1.74 3.33; O7 -1.03 -1.47 1.98; C8 0.21 -2.31 3.84; H9 0.33 -2.28 4.93; C10 1.12 -3.14 3.16; C11 2.35 -3.64 3.85; H12 2.27 -4.73 3.98; H13 2.50 -3.17 4.83; H14 3.22 -3.44 3.21; O15 0.91 -3.58 1.97; C16 5.23 -1.12 3.21; H17 5.73 -1.87 2.57; H18 4.83 -1.66 4.08; H19 5.98 -0.40 3.57; C20 4.11 -0.45 2.47; O21 3.23 -1.30 1.91; C22 3.96 0.92 2.49; H23 4.75 1.44 3.05; C24 2.89 1.84 2.05; C25 2.63 2.92 3.09; H26 3.55 3.49 3.28; H27 2.27 2.51 4.04; H28 1.87 3.64 2.72; O29 1.55 1.19 1.78; C30 -1.31 1.30 3.25; O31 -2.18 2.06 3.43; C32 0.56 0.58 4.86; O33 0.86 0.88 5.94; H34 1.09 2.05 0.99; Al(s) -0.97 -1.68 0.17; Al(s) 1.13 -3.76 0.19; Al(s) 3.22 -1.65 0.13; Al(s) 3.30 2.52 0.13; Al(s) 1.23 0.35 0.04"}}, "notes": ["Ru(acac)2(CO)2* is taken as it lands from the gas, with no full bond from its Ru to the slab. A form with one may be much lower, and may be the one in which it lands on another face.", "Whatever has over nine atoms other than H is in a wider cell than the rest. Each energy is taken against its own cell's clean slab."], "run_times": ["a search for a fragment's poses with the learned potential PET-MAD (159 atoms): 1,944 s on 16 vCPUs (AMD EPYC).", "a search for a step's saddles with the learned potential PET-MAD, 2 runs (160 atoms): 6,195 to 7,801 s each on 16 vCPUs (AMD EPYC).", "rev-vdW-DF2 search for a saddle and its ends in our DFT code, with the learned potential PET-MAD choosing the steps, 2 runs (160 atoms): 4,114 to 21,637 s each on 16 vCPUs (AMD EPYC, Intel Xeon).", "rev-vdW-DF2 relaxation of a slab in our DFT code (126 atoms): 84 s on 16 vCPUs (AMD EPYC).", "rev-vdW-DF2 single point on a slab in our DFT code, with a search for lower electronic states, 3 runs (126 to 160 atoms): 59 to 685 s each on 16 vCPUs (AMD EPYC, Intel Xeon).", "r²SCAN+rVV10 single point on a slab in our DFT code, with a search for lower electronic states, 2 runs (126 to 160 atoms): 265 to 273 s each on 16 vCPUs (AMD EPYC).", "optB88-vdW single point on a slab in our DFT code, with a search for lower electronic states, 2 runs (126 to 160 atoms): 93 to 100 s each on 16 vCPUs (AMD EPYC).", "RPBE single point on a slab in our DFT code, with a search for lower electronic states, 2 runs (126 to 160 atoms): 68 to 89 s each on 16 vCPUs (AMD EPYC).", "searches for saddles and their ends with a learned potential, and not DFT (160 atoms): 19 s on one shared H100.", "rev-vdW-DF2 relaxation of a held top in our DFT code, with the learned potential PET-MAD choosing the steps (160 atoms): 126 s on 16 vCPUs (AMD EPYC).", "rev-vdW-DF2 force constants of an adsorbate by finite differences in our DFT code, 6 runs (160 atoms): 854 to 1,346 s each on 16 vCPUs (AMD EPYC)."]}